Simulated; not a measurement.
{"formula": "FrSeO2F", "space_group": "P2_1/m", "property": "spin–orbit splittings at the band edges", "method": {"name": "r²SCAN with spin–orbit coupling", "program": "dft", "known_error": "In our tests on 11 semiconductors with no atom heavier than tellurium, r²SCAN's split-off energies were typically 5% under the measured ones (in Carrier and Wei, arXiv:cond-mat/0403409), while its gaps are usually too narrow, and its spin splittings have had only one test against measurement (Sakano et al., arXiv:1205.3005)."}, "notes": ["The bands, and so the gap, were made self-consistent with spin–orbit coupling, with no atom moved.", "The crystal has an inversion, which with time reversal keeps every level twofold, so no band's spins are split.", "Coordinates of k are in the reciprocal axes of the conventional cell.", "The remaining notes are on the crystal's structure and ground state.", "Nearly all the compounds of Fr from which the hull is built are copies of like elements' compounds, so a missing competing phase is likelier than usual.", "The gap in r²SCAN is typically 20 to 30% too narrow, by our tests."], "structure": {"cell": {"a": 4.92, "b": 6.609, "c": 7.757, "beta": 106.43}, "sites": [["Fr", "2e", 0.1678, 0.25, 0.319], ["Se", "2e", 0.4265, 0.25, 0.8581], ["O", "4f", 0.3507, 0.0496, 0.7285], ["F", "2e", 0.822, 0.25, 0.8951]], "relaxed_in": "r²SCAN", "starting_structure": "a guess, made by putting other elements into another crystal's structure, with its cell estimated from like compounds, by learned potentials and a fit to DFT's volumes"}, "values": {"r²SCAN_gap_without_the_coupling_eV": 4.02, "r²SCAN_gap_with_the_coupling_eV": 4.0, "valence_top_at": "zone-boundary point k = (0.5, 0, −0.5)", "conduction_bottom_at": "zone-boundary point k = (0.5, 0, 0)", "valence_spin_splitting_meV": 0, "valence_spin_splitting_coefficient_α_eV_Å": 0, "conduction_spin_splitting_meV": 0, "conduction_spin_splitting_coefficient_α_eV_Å": 0}, "ground_state": {"method": "r²SCAN", "program": "dft", "energy_above_hull_meV_per_atom": 0, "magnetic_order": "none"}, "notes_on_the_results": {"notes": ["Without the coupling, neither edge is a threefold level that lies clear of the other bands, so no split-off energy is given."]}, "run_times": {"this_property": ["r²SCAN+SOC single point with band energies (10 atoms, 40 k-points, with a search for the band edges over many further k-points): 3.1 min on 16 vCPUs (Intel Xeon)."]}}